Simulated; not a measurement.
{"film": "amorphous In–Ga oxide (In:Ga = 2:1)", "defect": "one added H", "method": "Plane-wave PAW DFT in VASP 6.6.1, with the potentials In_d, Ga_d_GW, Zn, O and H, at 450 eV, in a periodic amorphous cell of about 72 metal atoms, made self-consistent at the one k-point (¼, ¼, ¼). Each run begins with a rough one in PBEsol, which in a charged cell gives a BRMIX warning, as it starts from neutral atoms. Every run is a single point at a structure that r²SCAN relaxed in our DFT code, in a cell that a learned potential had quenched. A defect's structure is a minimum from a search about one site. It needn't be the lowest there, nor its charge the stable one. The cell has one defect for about 100 O, and a uniform background cancels any charge. Its O are matched to the perfect film's by the least movement, which also names any vacant site, and a distance from the defect is from the nearest of that site and its H. r²SCAN and LAK are meta-GGAs, and HSE06 is a screened hybrid. A quadrupole coupling, as NMR sees it, is C_Q = eQV_zz/h, where V_zz is the largest principal value in size of the electric field gradient at the nucleus, with the atoms at rest and no spin. η is that tensor's asymmetry, from 0 to 1, and near 1 the sign of C_Q means little. Q is 2.85783 for ²H, −25.58 for ¹⁷O, 772 for ¹¹⁵In, 107 for ⁷¹Ga and 122 for ⁶⁷Zn, in mb (Pyykkö, Mol. Phys. 116, 1328, 2018), the last good to 8%. The cores are frozen, so their polarisation is left out. The atoms described are any H, any hydroxyl's O, the nearest metal to any H on metal and, where electrons are trapped, the nearby metal or pair of metals whose spheres gain most s electrons in r²SCAN. Beside an H, those must also match the metals that hold the electrons in our DFT code. If that leaves no O or no metal, the most changed one is added, which is that within 4 Å whose 1s level the defect moves most, up or down. In, Ga and Zn count as bonded to O within 2.65, 2.35 and 2.5 Å, and to H within 2.45, 2.2 and 2.25, and H to O within 1.3.", "film's_making": "The film is modelled by 8 cubic, periodic and stoichiometric cells of 180 atoms, with no surface and no hydrogen of their own. A learned potential cooled each from a melt, at 10 K/ps from 1,900 to 700 K, at no pressure. r²SCAN relaxed the cells to zero pressure, though a cube keeps a shear stress of about 1 GPa, and aged them: it put a vacancy (neutral, and +2) or a proton at each O, or a hydride beside each metal atom, relaxed, undid that and relaxed again, and kept any form that was over 0.04 eV lower with no O–O or metal–metal bond. A wider search can still find lower ones. A sputtered or ALD film isn't made so, and its structure may differ.", "known_errors": "Against PySCF's r²SCAN with all electrons in 11 small molecules, the gradients at In, Ga and Zn were on average 10 to 12% too small with the usual potentials, and 2 to 4% with semicore ones, which free the next s and p shells. With either they were about 4% too small at O, and 3% too large at H. In four cells of amorphous InGaZnO₄, semicore potentials raised In's by 10%, Ga's by 9% and Zn's by 4%. No value here is corrected for that. In five defects' cells with the usual potentials, a cutoff of 600 eV or four k-points moved an element's in r²SCAN by under 1% on average. No larger cell was tried, and no second code has repeated a film.", "lab_check": "Against seven measured couplings of Zn, Ga and O in crystalline oxides and hydroxides, r²SCAN's median miss was 20%, which misses our bar of 15%, LAK's 20% and HSE06's 18%. r²SCAN's were 20 to 26% too small at three Ga, 43% at the one Zn, and up to 17% too large at three O. With semicore potentials, which we tried afterwards, its median miss was 18%. We found none at In or H, or in a film.", "series": "Quadrupole couplings: added H atoms in amorphous In–Ga oxide (In:Ga = 2:1)", "cell": {"name": "cell 6, site 115", "atoms_with_no_defect": "In48 Ga24 O108", "side_Å": 13.28, "film's_density_g/cm³": 6.44}, "charge": "+1", "hydrogen_is": "a hydroxyl", "atoms_within_4_Å_of_the_defect_or_described_below,_by_their_numbers_in_this_cell,_xyz_in_Å": "H 180: 0.00 0.00 0.00; O 104: -0.48 -0.85 -0.17; O 172: 0.21 1.75 0.53; Ga 59: -0.34 -0.99 -2.13; O 151: 0.10 0.99 -2.21; In 17: -1.04 1.06 2.17; Ga 61: -0.29 2.42 -1.15; In 25: 0.22 -2.25 1.48; O 115: 1.88 -1.00 1.70; Ga 57: -2.67 -0.37 -0.57; O 76: -2.71 0.85 0.83; O 87: -1.19 -1.11 2.77; In 19: 2.16 1.90 1.47; O 94: -2.15 -0.66 -2.35; O 112: 0.95 1.12 3.03; O 158: 1.21 -1.07 -3.10; O 106: 3.32 -1.45 -0.73; O 113: -2.11 2.82 -1.16; O 93: -0.66 -3.04 -2.06; O 178: -3.15 -2.03 0.06; Ga 54: 1.62 0.92 -3.29; O 142: 1.09 -3.70 0.18; O 135: 3.07 1.34 -2.11", "nuclei": [{"nucleus": "²H of atom 180", "is": "a hydroxyl's H", "neighbours_(and_how_many_O_each_metal_has)": "nearest O at 0.990 and 1.84 Å; its O has Ga at 1.96 Å (5 O), Ga at 2.28 Å (5 O), In at 2.28 Å (6 O)", "C_Q_MHz": {"r²SCAN": 0.219, "LAK": 0.218, "HSE06": 0.221}, "η": {"r²SCAN": 0.07, "LAK": 0.07, "HSE06": 0.07}}, {"nucleus": "¹⁷O of atom 104", "is": "a hydroxyl's O", "neighbours_(and_how_many_O_each_metal_has)": "Ga at 1.96 Å (5 O), Ga at 2.28 Å (5 O), In at 2.28 Å (6 O); H at 0.990 Å", "from_the_defect_Å": 0.99, "in_the_perfect_film": "Ga at 1.89 Å (5 O), Ga at 1.98 Å (5 O), In at 2.12 Å (5 O)", "moved_from_there_Å": 0.21, "in_the_perfect_film_in_r²SCAN": {"C_Q_MHz": 4.72, "η": 0.22}, "C_Q_MHz": {"r²SCAN": -4.47, "LAK": -4.76, "HSE06": -4.47}, "η": {"r²SCAN": 0.56, "LAK": 0.48, "HSE06": 0.61}}, {"nucleus": "⁷¹Ga of atom 57", "is": "the most changed metal within 4 Å", "neighbours": "O at 1.83, 1.86, 1.88, 1.98 and 2.28 Å; nearest metal Ga at 2.88 Å", "from_the_defect_Å": 2.76, "in_the_perfect_film": "O at 1.84, 1.89, 1.91, 1.98 and 2.08 Å; nearest metal Ga at 2.73 Å", "moved_from_there_Å": 0.16, "in_the_perfect_film_in_r²SCAN": {"C_Q_MHz": 10.2, "η": 0.77}, "C_Q_MHz": {"r²SCAN": 21.7, "LAK": 22.1, "HSE06": 22.5}, "η": {"r²SCAN": 0.65, "LAK": 0.64, "HSE06": 0.67}}], "other_atoms_within_4_Å": {"columns": "the atom (and its neighbours), its distance from the defect in Å, C_Q in MHz in the perfect film in r²SCAN, the same here in r²SCAN, LAK and HSE06, and η here in r²SCAN", "rows": ["O 172 (In2Ga) 1.84 5.09 4.31 3.97 4.55 0.42", "Ga 59 (5 O) 2.37 -25.3 -28.9 -29.1 -30.0 0.24", "O 151 (Ga3) 2.42 5.32 5.33 4.92 5.53 0.64", "In 17 (6 O) 2.63 244 177 176 186 0.43", "Ga 61 (4 O) 2.69 15.2 -14.3 -14.1 -14.8 0.75", "In 25 (6 O, was 5 O) 2.70 -175 301 300 318 0.60", "O 115 (In3) 2.72 2.81 2.51 2.29 2.62 0.52", "O 76 (InGa2) 2.96 4.70 5.17 4.98 5.30 0.49", "O 87 (In3Ga) 3.21 2.20 -1.67 -1.62 -1.69 0.94", "In 19 (5 O) 3.22 372 341 336 358 0.32", "O 94 (InGa2) 3.25 4.36 5.21 4.96 5.39 0.20", "O 112 (In4) 3.36 1.47 1.75 1.64 1.89 0.79", "O 158 (InGa2) 3.50 4.01 3.79 3.45 4.01 0.69", "O 106 (In2Ga) 3.70 5.98 5.96 5.55 6.20 0.07", "O 113 (InGa2) 3.71 5.54 5.50 5.22 5.70 0.13", "O 93 (Ga3) 3.73 5.20 5.68 5.32 5.89 0.11", "O 178 (In2Ga) 3.75 4.91 4.73 4.38 4.98 0.25", "Ga 54 (5 O) 3.78 8.4 8.1 8.1 8.4 0.83", "O 142 (In2Ga) 3.87 5.53 5.68 5.22 6.00 0.12", "O 135 (InGa2) 3.96 5.83 5.80 5.38 6.08 0.55"]}, "run_times": ["r²SCAN ground state, with core levels and field gradients, in VASP, 2 runs (180 to 181 atoms): 545 to 1,320 s each on 16 vCPUs (AMD EPYC, Intel Xeon).", "LAK ground state, with core levels and field gradients, in VASP (181 atoms): 1,115 s on 16 vCPUs (Intel Xeon).", "HSE06 ground state, with core levels and field gradients, in VASP (181 atoms): 2,505 s on 16 vCPUs (Intel Xeon)."]}